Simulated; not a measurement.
{"formula": "RbAuSe2", "space_group": "Cmcm", "property": "relaxed structure and formation energy", "method": {"name": "r²SCAN+rVV10", "program": "dft"}, "notes": ["A learned potential took the relaxation's first steps, and DFT finished it. No distortion of lower symmetry was looked for, except any that an order of spins or orbitals brings, so the crystal may be unstable against one.", "The values with spin–orbit coupling rest on a further run, with no atom moved. All the others leave it out.", "The hull is built from a list of measured and predicted phases of these elements, in the same method. Most of those were relaxed by a learned potential and then loosely by DFT, which in a few left the potential's cell as it was.", "In our tests the cohesive energies of 22 transition metals missed by 0.4 eV per atom on average, and a compound carries its elements' errors in proportion.", "The formation energy is relative to bcc Rb, fcc Au and trigonal Se."], "caution": "Some of these results are doubtful; see the notes after them.", "values": {"formation_energy_eV_per_atom": -0.613, "energy_above_hull_meV_per_atom": 77, "cohesive_energy_eV_per_atom": 3.13, "band_gap_eV": 0.93, "gap_is_direct": false, "least_direct_gap_eV": 1.16, "density_g_per_cm3": 4.92, "volume_Å3_per_atom": 37.17, "magnetic_order": "none", "formation_energy_with_spin_orbit_eV_per_atom": -0.621, "band_gap_with_spin_orbit_eV": 0.93, "least_direct_gap_with_spin_orbit_eV": 1.15, "dimensions_of_bonding": 3, "is_polar": false, "nearest_neighbours_Å": {"Au–Se": 2.47, "Rb–Se": 3.49}, "neighbours": {"Rb": "6 Se (2 at 3.49 and 4 at 3.52 Å)", "Au": "4 Se (2 at 2.47 and 2 at 2.48 Å) [AuSe₄ square, angles 84 to 96°]", "Se": "2 Au at 2.47 and 2.48 Å (96° apart) and 3 Rb (1 at 3.49 and 2 at 3.52 Å)"}, "shortest_distances_of_other_pairs_Å": {"Au–Au": 3.67, "Rb–Au": 3.71}, "lowest_mixture_of_other_formulas": [{"formula": "Rb2Se3", "space_group": "Cmc2_1", "share_of_atoms": 0.417, "formation_energy_eV_per_atom": -0.967, "structure_is_from": "the Materials Project"}, {"formula": "AuSe", "space_group": "C2/m", "share_of_atoms": 0.333, "formation_energy_eV_per_atom": -0.088, "structure_is_from": "the Materials Project"}, {"formula": "RbAuSe", "space_group": "Cmcm", "share_of_atoms": 0.25, "formation_energy_eV_per_atom": -0.816, "structure_is_from": "the Materials Project"}], "energy_above_that_mixture_meV_per_atom": 23}, "structure": {"cell": {"a": 5.923, "b": 13.693, "c": 7.332}, "sites": [["Rb", "4c", 0, 0.1624, 0.25], ["Au", "4c", 0, 0.4987, 0.25], ["Se", "8f", 0, 0.3785, 0.5014]], "relaxed_in": "r²SCAN+rVV10", "before_relaxation": {"source": "a calculated one from the Alexandria database", "space_group": "Cmcm", "cell": {"a": 6.071, "b": 14.217, "c": 7.45}, "sites": [["Rb", "4c", 0, 0.1644, 0.25], ["Au", "4c", 0, 0.4984, 0.25], ["Se", "8f", 0, 0.3821, 0.5023]]}}, "notes_on_the_results": {"notes": ["Through its 4 Se, Au shares edges with 2 Au. That count leaves out Rb.", "The crystal lies 77 meV per atom above another structure of this formula, one built by analogy with a form of KAuSe₂, in space group P4/mbm. That structure has a formation energy of −0.691 eV per atom and 29.3 Å³ per atom, and is listed with 8 atoms in its primitive cell. On its own mesh of k-points, that structure's gap is 1.2 eV in r²SCAN+rVV10.", "No moments survive from a start with parallel spins.", "The band gap is indirect, from the zone-boundary point k = (0, 1, 0) to the zone-boundary point k = (0, 1, 0.5). The least direct gap lies at a point near k = (0.03, 1, 0.46). Here k is in the reciprocal axes of the conventional cell.", "At its size, the gap in r²SCAN+rVV10 is typically 20 to 40% too narrow, by our tests, and can be under half the real one."], "on_the_method": {"known_error": "On compounds with a large volume per atom in our tests, it missed measured formation enthalpies by 0.06 eV per atom and volumes by 1.7% on average. Its competing phases and elements may have used any of our builds. Put on one zero, their energies agreed within 0.13 meV per atom in nine of ten, but about one magnetic run in fifty ended in another state."}}, "run_times": {"relaxation_and_ground_state": ["The learned potential PET-MAD, first guess at the structure, which DFT may not use (8 atoms): 9 s on 4 vCPUs (AMD EPYC).", "r²SCAN+rVV10 single point, 2 runs (8 atoms): 16 s (48 k-points) and 19 s (36 k-points, spin-polarised) on 4 vCPUs (Intel Xeon).", "r²SCAN+rVV10 relaxation (8 atoms, 36 k-points, 7 steps): 28 s on 4 vCPUs (Intel Xeon).", "r²SCAN+rVV10 relaxation (8 atoms, 160 k-points, 4 steps): 23 s on 16 vCPUs (Intel Xeon).", "r²SCAN+rVV10 single point with band energies (8 atoms, 96 k-points, bands at 83 k-points): 10 s on 16 vCPUs (Intel Xeon).", "r²SCAN+rVV10 single point with band energies, 2 runs (8 atoms, 96 k-points): 13 s (bands at 12 k-points) and 18 s (bands at 7 k-points) on 4 vCPUs (Intel Xeon).", "r²SCAN+rVV10+SOC single point with band energies (8 atoms, 48 k-points, bands at 12 k-points): 11 s on 16 vCPUs (Intel Xeon).", "Together these used 19 vCPU-minutes."]}}